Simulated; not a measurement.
{"formula": "Cs2TlBaBr5", "space_group": "Cmc2_1", "property": "relaxed structure and formation energy", "method": {"name": "r²SCAN+rVV10", "program": "our DFT code"}, "notes": ["The values with spin–orbit coupling rest on a further run, with no atom moved. All the others leave it out. In our tests on six compounds, our DFT code and VASP differed by 0.01 eV per atom on average in the coupling's effect on the formation energy.", "The hull is built from a list of measured and predicted phases of these elements, in the same method. Most of those were relaxed by a learned potential and then loosely by DFT, which in a few left the potential's cell as it was.", "Without spin–orbit coupling, which lowers free atoms of Tl, Pb, Bi and Po, the cohesive energy is too high.", "A label such as Cs1 counts that element's sites, in the structure's order.", "Our list of phases has no other structure of this formula, so none was compared.", "Without spin–orbit coupling, the gap in r²SCAN+rVV10 of a halide of Tl or Pb is typically about 10% too narrow.", "With spin–orbit coupling a gap in r²SCAN+rVV10 is usually too narrow, so it needn't be nearer the real one than the gap without."], "caution": "Some of these results are doubtful; see the notes after them.", "structure": {"cell": {"a": 4.916, "b": 20.855, "c": 14.607}, "sites": [["Cs", "4a", 0, 0.1019, 0], ["Cs", "4a", 0, 0.132, 0.3846], ["Tl", "4a", 0, 0.4779, 0.2226], ["Ba", "4a", 0, 0.2135, 0.6764], ["Br", "4a", 0, 0.0703, 0.6138], ["Br", "4a", 0, 0.2749, 0.0312], ["Br", "4a", 0, 0.3161, 0.3164], ["Br", "4a", 0, 0.3652, 0.6901], ["Br", "4a", 0, 0.4906, 0.9298]], "relaxed_in": "r²SCAN+rVV10", "before_relaxation": {"source": "a calculated one from the Alexandria database", "space_group": "Cmc2_1", "cell": {"a": 4.998, "b": 20.892, "c": 16.202}, "sites": [["Cs", "4a", 0, 0.0864, 0], ["Cs", "4a", 0, 0.1322, 0.365], ["Tl", "4a", 0, 0.461, 0.2079], ["Ba", "4a", 0, 0.2247, 0.6382], ["Br", "4a", 0, 0.0757, 0.5911], ["Br", "4a", 0, 0.2631, 0.0054], ["Br", "4a", 0, 0.3005, 0.2642], ["Br", "4a", 0, 0.3767, 0.6713], ["Br", "4a", 0, 0.4946, 0.8939]]}}, "values": {"formation_energy_eV_per_atom": -1.905, "energy_above_hull_meV_per_atom": 77, "cohesive_energy_eV_per_atom": 3.41, "band_gap_eV": 3.47, "gap_is_direct": true, "least_direct_gap_eV": 3.47, "density_g_per_cm3": 4.47, "volume_Å3_per_atom": 41.6, "magnetic_order": "none", "formation_energy_with_spin_orbit_eV_per_atom": -1.886, "band_gap_with_spin_orbit_eV": 3.24, "least_direct_gap_with_spin_orbit_eV": 3.24, "dimensions_of_bonding": 3, "is_polar": true, "nearest_neighbours_Å": {"Tl–Br": 3.09, "Ba–Br": 3.12, "Cs–Br": 3.53}, "neighbours": {"Cs1": "8 Br at 3.53 to 4.02 Å", "Cs2": "8 Br at 3.59 to 3.97 Å", "Tl": "5 Br at 3.09 to 3.64 Å [1 more Br at 4.29 Å]", "Ba": "6 Br at 3.12 to 3.26 Å [BaBr₆ octahedron, angles 82 to 99°]", "Br1": "2 Tl at 3.09 Å, 1 Ba at 3.12 Å and 2 Cs at 3.59 and 3.96 Å", "Br2": "2 Ba at 3.25 Å (98° apart) and 3 Cs (1 at 3.64 and 2 at 3.79 Å)", "Br3": "2 Ba at 3.26 Å (98° apart), 1 Tl at 3.64 Å and 3 Cs (1 at 3.97 and 2 at 4.02 Å)", "Br4": "1 Ba at 3.17 Å, 1 Tl at 3.31 Å and 4 Cs (2 at 3.76 and 2 at 3.77 Å)", "Br5": "1 Tl at 3.10 Å and 4 Cs (2 at 3.53 and 2 at 3.61 Å)"}, "lowest_mixture_of_other_formulas": [{"formula": "CsBa2Br5", "space_group": "P2_1/c", "share_of_atoms": 0.444, "formation_energy_eV_per_atom": -2.438, "structure_is_from": "the Materials Project"}, {"formula": "CsBr", "space_group": "Pm-3m", "share_of_atoms": 0.333, "formation_energy_eV_per_atom": -2.06, "structure_is_from": "the Materials Project"}, {"formula": "TlBr", "space_group": "Pm-3m", "share_of_atoms": 0.222, "formation_energy_eV_per_atom": -0.954, "structure_is_from": "the Materials Project"}], "energy_above_that_mixture_meV_per_atom": 77}, "notes_on_the_results": {"notes": ["DFT reaches this structure both by itself and after a learned potential has taken the relaxation's first steps. No distortion of lower symmetry was looked for, except any that an order of spins or orbitals brings, so the crystal may be unstable against one.", "The crystal's relaxation moved far from the starting structure.", "Through its 5 Br, Tl shares edges with 2 Ba, and corners with 2 Tl (Tl–Br–Tl 105°) and 1 Ba. Through its 6 Br, Ba shares edges with 2 Tl and 2 Ba, and a corner with 1 Tl. That count leaves out Cs.", "The formation energy is relative to bcc Cs, hcp Tl, bcc Ba and solid Br₂.", "No moments survive from a start with parallel spins.", "The band gap is direct, at the zone-boundary point k = (0.5, 0.5, 0). Here k is in the reciprocal axes of the conventional cell."], "on_the_method": {"known_error": "On compounds with a large volume per atom in our tests, it missed measured formation enthalpies by 0.06 eV per atom and volumes by 1.7% on average. Its competing phases and elements may have used any of our builds. Put on one zero, their energies agreed within 0.13 meV per atom in nine of ten, but about one magnetic run in fifty ended in another state."}}, "run_times": {"relaxation_and_ground_state": ["The learned potential PET-MAD, first guess at the structure, which DFT may not use (18 atoms): 11 s on 4 vCPUs (Intel Xeon).", "Our DFT code, r²SCAN+rVV10 single point (18 atoms, 20 k-points, spin-polarised): 12 s on 16 vCPUs (AMD EPYC).", "Our DFT code, r²SCAN+rVV10 single point, 2 runs (18 atoms): 32 s (10 k-points) and 40 s (12 k-points, spin-polarised) on 4 vCPUs (Intel Xeon).", "Our DFT code, r²SCAN+rVV10 relaxation, 5 runs (18 atoms): from 5 s (20 k-points, 2 steps) to 17 s (10 k-points, 6 steps) on 16 vCPUs, summing to 57 s.", "Our DFT code, r²SCAN+rVV10 single point with band energies (18 atoms, 20 k-points, bands at 28 k-points): 34 s on 16 vCPUs (Intel Xeon).", "Our DFT code, r²SCAN+rVV10 single point with band energies (18 atoms, 20 k-points, bands at 5 k-points): 45 s on 4 vCPUs (Intel Xeon).", "Our DFT code, r²SCAN+rVV10+SOC single point with band energies, 2 runs (18 atoms, 10 k-points): 20 s (bands at 7 k-points) and 48 s (with a search for the band edges over many further k-points) on 16 vCPUs.", "Together these used 54 vCPU-minutes."]}}